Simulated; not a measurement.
{"formula": "Mg(HF2)2", "space_group": "Fddd", "property": "band gap", "method": {"name": "HSE06, without phonons or spin–orbit coupling, but for the values that name the coupling", "program": "dft"}, "values": {"band_gap_eV": 9.91, "gap_type": "direct", "valence_top_at": "Γ", "conduction_bottom_at": "Γ", "least_direct_gap_eV": 9.91, "band_gap_with_spin_orbit_eV": 9.91}, "structure": {"origin_choice": 2, "cell": {"a": 5.366, "b": 9.01, "c": 9.561}, "sites": [["Mg", "8a", 0.125, 0.125, 0.125], ["H", "16g", 0.125, 0.125, 0.5055], ["F", "32h", 0.0393, 0.2953, 0.9908]], "relaxed_in": "r²SCAN", "starting_structure": "a calculated one, made by putting other elements into a structure from the Materials Project or the Crystallography Open Database and relaxing it with the learned potential PET-OMat"}, "ground_state": {"method": "r²SCAN", "program": "dft", "energy_above_hull_meV_per_atom": 44, "band_gap_eV": 8.45, "magnetic_order": "none"}, "notes_on_the_results": {"notes": ["Spin–orbit coupling doesn't change the gap in r²SCAN on this structure, and so is taken not to change HSE06's."], "on_the_method": {"known_error": "In our tests on 19 halides to which it gave over 6 eV, HSE06 was 2 eV narrower than the measured gap on average."}}, "run_times": {"this_property": ["HSE06 single point with band energies (14 atoms, 45 k-points, bands at 3 k-points): 9 s on 16 vCPUs (Intel Xeon).", "r²SCAN+SOC single point with band energies (14 atoms, 105 k-points, with a search for the band edges over many further k-points): 7 s on 16 vCPUs (Intel Xeon).", "Together these used 4.3 vCPU-minutes.", "Of these, the runs added for a study of the band edges with spin–orbit coupling (methods run: r²SCAN+SOC) used 1.9 vCPU-minutes.", "A calculation may also rest on runs that weren't added for it."]}}